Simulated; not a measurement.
{"reaction": "AlF3(OMe2) → AlF3 + Me2O", "what": "Loss of OMe2 from (dimethyl ether)trifluoroaluminium as a neutral molecule, in the gas", "ligands": {"OMe2": "dimethyl ether"}, "about": "Each species is calculated as one uncharged molecule in vacuum, in its lowest form found, whatever its form in a real solid, liquid or vapour. Molecules are chosen to fill series, and some have never been made.", "series": ["Loss of OMe2 from MF3(OMe2) as a neutral molecule, in the gas", "Loss of L from AlF3L as a neutral molecule, in the gas", "Loss of OMe2 from Al(OMe2)Z3 as a neutral molecule, in the gas"], "method": {"program": "The DFT code, in Gaussian basis sets, with all electrons and scalar relativity (X2C).", "structures": "Shapes, conformers and spins were searched with the learned potential OrbMol-v2. The lowest few of each spin were then relaxed in PBE0-D3(BJ), which also gave the harmonic vibrations. That used x2c-TZVPPall on C and H, and the energies' basis on other atoms.", "energies": "Single points on those structures, each with a search for lower electronic states, in x2c-TZVPPall (quadruple zeta from K on) with added diffuse functions, and with no counterpoise correction. Open shells are unrestricted, and so is a singlet where that lowers it. Each species has the spin that is lowest in ωB97M-V, which is the main method. ωB97M(2) is a double hybrid.", "CCSD(T)": "On restricted Hartree–Fock orbitals, in x2c-TZVPPall, plus MP2's change on going to x2c-QZVPPall with added diffuse functions. Hf to Hg instead have cc-pwCVTZ-PP and cc-pwCVQZ-PP, with core potentials. The valence is correlated, with any shells just under it, and the rest is frozen. It isn't extrapolated to a complete basis.", "thermal_terms": "An ideal gas at 1 bar, of rigid rotors with PBE0-D3(BJ)'s unscaled harmonic vibrations. The entropy of modes under about 100 cm⁻¹ is damped by Grimme's formula. Only one conformer counts, so entropies and free energies of floppy molecules are rough. All the methods share these terms, and the spin–orbit shift.", "charges_and_bond_orders": "Intrinsic charges and spin populations come from the DFT code's own form of intrinsic atomic orbitals, and bond orders are Wiberg–Mayer indices in similar orbitals.", "spin_orbit_coupling": "Only degenerate radicals' first-order lowering is counted, from their PBE0 orbitals, or for a free atom from the DFT code's built-in PBE atom."}, "check_against_measurements": "On 25 measured binding enthalpies of neutral ligands (mostly CO on transition metals, and amines and ethers on group 13), ωB97M-V is off by a mean of 13 kJ/mol (12%), and misses the marks that were set beforehand. Its changes between like molecules are 52% off, and 23 of the 27 clear ones have the right sign. The other methods' mean errors are PBE0-D3(BJ) 14% (a miss), r²SCAN-D4 17% (a miss), ωB97M(2) 27% (a miss), CCSD(T) 9.9% on 18. CCSD(T)'s leaves out 2 cases with a free Cu atom or opposed spins, withheld by a rule made after this check showed that such values can be far off.", "check_of_the_search": "Of 139 random reactions that were searched again, with 2.5 times the effort and other random starts, 0 of 263 species and 2 of 32 saddles came out over 4 kJ/mol lower. The largest fall in a barrier was 41 kJ/mol (13%). The reaction enthalpies moved by a mean of 0.1 kJ/mol (0.04%). That leaves out 1 whose repeat hadn't ended.", "products_less_reactants": {"enthalpy_at_298_K_kJ_per_mol": {"ωB97M-V": 148.1, "PBE0-D3(BJ)": 143.4, "r²SCAN-D4": 149.3, "ωB97M(2)": 146.9, "CCSD(T)": 148.8}, "agreement": "The 5 values agree on its sign. They span 6 kJ/mol, or 4% of ωB97M-V's.", "its_parts_kJ_per_mol": {"ωB97M-V electronic energy": 156.1, "spin–orbit shift": 0.0, "PBE0-D3(BJ) zero-point energy": -8.0, "heating to 298 K": 0.0}, "PBE0-D3(BJ)_entropy_at_298_K_J_per_mol_K": 145, "ωB97M-V_Gibbs_energy_at_1_bar_kJ_per_mol": {"298 K": 105, "500 K": 74, "700 K": 44}, "D3(BJ)_dispersion's_part_of_PBE0's_value_kJ_per_mol": 9.8}, "the_broken_bond_in_PBE0-D3(BJ)": {"ligand": "OMe2", "distances_Å": {"Al–O": 1.898}, "bond_order": 0.36, "relaxed_force_constant_N_per_m": 154, "ligand's_intrinsic_charge_e": 0.24, "ligand's_Bader_charge_e": 0.04, "electronic_energy_to_part_the_unrelaxed_fragments_kJ_per_mol": 186, "their_relaxation_afterwards_kJ_per_mol": {"the rest": -29, "the ligand": -6}}, "ceilings_on_the_rate": {"method": "A rough ceiling, as no path was searched: the equilibrium constant, times the rate at which the two products would rejoin if every collision of hard spheres 5 Å across did so, and at most kT/h. A barrier to rejoining, a change of spin or the need to line up makes the real rate lower, perhaps by powers of ten. It's the forward rate alone, in the high-pressure limit, so a small molecule at a reactor's pressure can be far slower, and a surface far faster. The rates aren't checked against measurements, and an error of 10 kJ/mol changes one 8-fold at 300 °C. The methods share their entropies, whose error can be tenfold too, and isn't in the spread.", "200 °C": {"log10_of_the_rate_per_s": {"ωB97M-V": 1.2, "PBE0-D3(BJ)": 1.7, "r²SCAN-D4": 1.1, "ωB97M(2)": 1.3, "CCSD(T)": 1.1}, "spread_across_methods_in_powers_of_ten": 0.7, "in_ωB97M-V": {"set_by": "the products' parting", "ΔH_kJ_per_mol": 145, "log10_of_the_prefactor_of_exp(−ΔH/RT)_per_s": 17.3}}, "300 °C": {"log10_of_the_rate_per_s": {"ωB97M-V": 4.0, "PBE0-D3(BJ)": 4.5, "r²SCAN-D4": 3.9, "ωB97M(2)": 4.2, "CCSD(T)": 4.0}, "spread_across_methods_in_powers_of_ten": 0.5, "in_ωB97M-V": {"set_by": "the products' parting", "ΔH_kJ_per_mol": 144, "log10_of_the_prefactor_of_exp(−ΔH/RT)_per_s": 17.2}}, "400 °C": {"log10_of_the_rate_per_s": {"ωB97M-V": 6.0, "PBE0-D3(BJ)": 6.4, "r²SCAN-D4": 5.9, "ωB97M(2)": 6.1, "CCSD(T)": 6.0}, "spread_across_methods_in_powers_of_ten": 0.5, "in_ωB97M-V": {"set_by": "the products' parting", "ΔH_kJ_per_mol": 142, "log10_of_the_prefactor_of_exp(−ΔH/RT)_per_s": 17.1}}}, "species": [{"species": "AlF3(OMe2)", "name": "(dimethyl ether)trifluoroaluminium", "formula": "C2H6AlF3O", "spin": "singlet", "starts_relaxed": {"by the learned potential": 32, "by DFT, until clearly higher": 1}, "in_PBE0-D3(BJ)": {"bonds_to_the_centre": [{"ligand": "F", "count": 3, "distances_Å": {"Al–F": 1.654}, "bond_order": 0.61, "relaxed_force_constant_N_per_m": 436, "ligand's_intrinsic_charge_e": -0.63}, {"ligand": "OMe2", "count": 1, "distances_Å": {"Al–O": 1.898}, "bond_order": 0.36, "relaxed_force_constant_N_per_m": 154, "ligand's_intrinsic_charge_e": 0.24}], "angles_degrees": {"F–Al–F": [116, 119], "F–Al–O": [100, 102]}, "centre's_charge_e": {"intrinsic": 1.65, "Bader": 2.58}, "dipole_moment_D": 6.19, "highest_filled_level_eV": -9.91, "orbital_gap_eV": 9.35, "zero_point_energy_kJ_per_mol": 238.0, "entropy_at_298_K_J_per_mol_K": 397, "strongest_harmonic_infrared_bands_[cm⁻¹,km/mol]": [[359, 77], [507, 81], [873, 167], [889, 159], [1099, 105]], "atoms_Å": "Al 0.000 0.000 0.000; F -0.515 -0.250 -1.551; F 0.982 -1.125 0.710; F -1.091 0.736 1.006; C 0.875 2.492 -1.128; O 1.254 1.395 -0.290; C 2.123 1.764 0.786; H 0.317 3.227 -0.544; H 1.776 2.940 -1.546; H 0.253 2.083 -1.920; H 1.614 2.468 1.447; H 2.369 0.850 1.320; H 3.025 2.213 0.369"}}, {"species": "AlF3", "name": "aluminium trifluoride", "formula": "AlF3", "spin": "singlet", "starts_relaxed": {"by the learned potential": 16, "by DFT, until clearly higher": 3}, "in_PBE0-D3(BJ)": {"bonds_to_the_centre": [{"ligand": "F", "count": 3, "distances_Å": {"Al–F": 1.629}, "bond_order": 0.67, "relaxed_force_constant_N_per_m": 509, "ligand's_intrinsic_charge_e": -0.6}], "angles_degrees": {"F–Al–F": [120]}, "centre's_charge_e": {"intrinsic": 1.81, "Bader": 2.57}, "dipole_moment_D": 0.0, "highest_filled_level_eV": -11.77, "orbital_gap_eV": 10.07, "zero_point_energy_kJ_per_mol": 20.3, "entropy_at_298_K_J_per_mol_K": 278, "strongest_harmonic_infrared_bands_[cm⁻¹,km/mol]": [[246, 67], [298, 140], [957, 382]], "atoms_Å": "Al 0.000 0.000 0.000; F 0.322 0.973 -1.266; F 1.155 -0.307 1.106; F -1.477 -0.667 0.160"}}, {"species": "Me2O", "name": "dimethyl ether", "formula": "C2H6O", "smiles": "COC", "spin": "singlet"}], "run_times": ["search over shapes, conformers and spins, with the learned potential OrbMol-v2, 3 runs (4 to 13 atoms): 13 to 97 s each on 4 vCPUs (AMD EPYC).", "PBE0-D3(BJ) relaxations and vibrations, in the DFT code, 3 runs (4 to 13 atoms): 11 to 152 s each on 4 vCPUs (AMD EPYC).", "single points in four functionals, with PBE0's charges and bond orders, in the DFT code, 3 runs (4 to 13 atoms): 12 to 87 s each on 4 vCPUs (AMD EPYC).", "CCSD(T) in a triple-zeta basis, and MP2 in a quadruple-zeta one, in the DFT code (13 atoms): 86 s on 16 vCPUs (AMD EPYC).", "CCSD(T) in a triple-zeta basis, and MP2 in a quadruple-zeta one, in the DFT code (4 atoms): 7 s on 4 vCPUs (AMD EPYC).", "CCSD(T) in a triple-zeta basis, and MP2 in a quadruple-zeta one, in the DFT code (9 atoms): 9 s on 8 vCPUs (AMD EPYC).", "PBE0-D3(BJ) single points of the two unrelaxed fragments, in the DFT code (4 atoms): 7 s on 4 vCPUs (AMD EPYC)."]}